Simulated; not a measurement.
{"formula": "Lu8Te", "space_group": "P-62m", "property": "optical response and colour of a metal", "method": {"name": "r²SCAN", "program": "dft", "known_error": "In our tests on 21 metals, its reflectance near 633 nm missed the measured one by 4 percentage points in the median, but by 19 to 28 in copper, TiN and AuAl₂, and in an earlier test by 38 in VN."}, "notes": ["The spectrum is that of independent particles, without local fields or spin–orbit coupling. The free electrons' damping isn't calculated, but taken as 0.1 eV. The transitions between bands are smeared by 0.1 eV, and their lifetimes, which would smooth peaks and dips, are left out.", "A reflectance is a flat surface's at normal incidence, and the colour is that of its mirror reflection in daylight. They and ε are means over polarisations. The film is free-standing and has that mean ε, and the sunlight is AM1.5G. The sphere is far smaller than the wavelength, and a value for a range is a mean over photon energy.", "The lowest plasmon is taken as the first energy at which ε₁ rises through zero with an ε₂ under 2, or under 5 if that zero is sharp. The strongest peak of energy loss can lie far higher. Over 8 eV ε₁ often grazes zero, so the plasmon can be many eV wide, and another zero could have counted. Its energy hasn't been tested against measurement."], "values": {"unscreened_plasma_energy_of_free_electrons_eV": 2.71, "least_unscreened_plasma_energy_over_polarisations_eV": 1.72, "polarisation_of_plasmon_and_onset": "along c", "lowest_plasmon_eV": 14.11, "interband_onset_eV": null, "reflectance_percent": {"450 nm": 54, "550 nm": 52, "633 nm": 53, "650 nm": 52}, "permittivity_at_633_nm": {"ε1": 3.4, "ε2": 21}, "interband_ε2": {"0.5 eV": 38, "0.75 eV": 12, "1 eV": 17, "1.25 eV": 20, "1.5 eV": 22, "2 eV": 21, "3 eV": 12, "5 eV": 5.2}, "colour_CIELAB": {"L*": 77, "a*": 1, "b*": -1, "C*": 1}, "sunlight_absorbed_by_an_opaque_piece_percent": 49, "daylight_through_a_10_nm_film_percent": 24, "width_of_hyperbolic_range_eV": 0.0, "absorption_of_a_small_sphere_in_water_um2_per_um3": {"400 to 700 nm": 16, "700 to 1350 nm": 5.5}, "mean_interband_ε2_from_800_to_2500_nm": 19}, "structure": {"cell": {"a": 8.947, "c": 3.688}, "sites": [["Lu", "2c", "1/3", "2/3", 0], ["Lu", "3f", 0.2772, 0, 0], ["Lu", "3g", 0.612, 0, 0.5], ["Te", "1b", 0, 0, 0.5]], "relaxed_in": "r²SCAN", "starting_structure": "a measured one from the Crystallography Open Database"}, "ground_state": {"method": "r²SCAN", "program": "dft", "energy_above_hull_meV_per_atom": 0, "magnetic_order": "none"}, "notes_on_the_results": {"notes": ["The free electrons' plasma energy is 2.71 eV (1.7 across c and 4.0 along c). The plasmon is given for light polarised along c, where the crystal conducts best. That polarisation's ε₁ first rises through zero at 1.05 eV, but with an ε₂ of 8.7 that is too damped to count as a plasmon. The lowest zero that is sharp, or has little loss, is the plasmon at 14.11 eV.", "Up to 8 eV, the mean ε₂ of the transitions between bands has a local peak of 22 at 1.5 eV. For light polarised along c, the ε₂ of the transitions between bands is already over 1 at 0.3 eV, the lowest energy that is looked at, so no onset is given. A clear window, in which it stays under 1 just above the plasmon, is looked for only where the plasmon lies under 5 eV.", "At 633 nm, depending on the polarisation, it reflects 55% across c and 48% along c, a contrast of 7 points.", "The absorption of a small sphere of it in water has no strong, clear peak between 0.5 and 5 eV, but rises to 72 μm² per μm³ by 5 eV. The sphere's plasmon needs ε₁ near −3.5 and a small ε₂.", "From 4.11 eV to 6.64 eV, ε₁ is negative for one polarisation and positive for another, and that is the widest of several such stretches. But to count as hyperbolic it has to be larger in size than ε₂ in both, and no such range is 0.05 eV wide. Within that stretch it comes nearest at 4.88 eV, where ε is −1.3 + 5.3i across c and 2.5 + 5.6i along c."]}, "run_times": {"this_property": ["r²SCAN single point with independent-particle optics (9 atoms, 300 k-points, 221 bands, k·p interpolation between the k-points): 2.7 min on 4 vCPUs (AMD EPYC)."]}}